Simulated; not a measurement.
{"formula": "NaCaBe2(BO3)2F", "space_group": "Cc", "property": "spin–orbit splittings at the band edges", "method": {"name": "r²SCAN with spin–orbit coupling", "program": "dft", "known_error": "In our tests on 11 semiconductors with no atom heavier than tellurium, r²SCAN's split-off energies were typically 5% under the measured ones (in Carrier and Wei, arXiv:cond-mat/0403409), while its gaps are usually too narrow, and its spin splittings have had only one test against measurement (Sakano et al., arXiv:1205.3005)."}, "notes": ["The bands, and so the gap, were made self-consistent with spin–orbit coupling, with no atom moved.", "Coordinates of k are in the reciprocal axes of the conventional cell.", "The remaining notes are on the crystal's structure and ground state.", "The gap in r²SCAN is typically 20 to 30% too narrow, by our tests."], "values": {"r²SCAN_gap_without_the_coupling_eV": 5.83, "r²SCAN_gap_with_the_coupling_eV": 5.83, "valence_top_at": "zone-boundary point k = (0.5, 0.5, 0)", "conduction_bottom_at": "Γ", "valence_spin_splitting_meV": 0, "valence_spin_splitting_coefficient_α_eV_Å": "under 0.05", "conduction_spin_splitting_meV": 0, "conduction_spin_splitting_coefficient_α_eV_Å": "under 0.05"}, "structure": {"cell": {"a": 4.625, "b": 8.007, "c": 14.153, "beta": 89.69}, "sites": [["Na", "4a", 0, 0.005, 0], ["Ca", "4a", 0.0119, 0.01, 0.2511], ["Be", "4a", 0.0072, 0.3189, 0.1135], ["Be", "4a", 0.0354, 0.3399, 0.8892], ["B", "4a", 0.0266, 0.3188, 0.3625], ["B", "4a", 0.4896, 0.1529, 0.1399], ["O", "4a", 0.1464, 0.4749, 0.3672], ["O", "4a", 0.1956, 0.1797, 0.3771], ["O", "4a", 0.2407, 0.2035, 0.8386], ["O", "4a", 0.2811, 0.3303, 0.6271], ["O", "4a", 0.3101, 0.2829, 0.1664], ["O", "4a", 0.3665, -0.0032, 0.1314], ["F", "4a", 0.1085, 0.3078, 0.0018]], "relaxed_in": "r²SCAN", "starting_structure": "a measured one from the Crystallography Open Database"}, "ground_state": {"method": "r²SCAN", "program": "dft", "energy_above_hull_meV_per_atom": 13, "magnetic_order": "none"}, "notes_on_the_results": {"notes": ["Without the coupling, neither edge is a threefold level that lies clear of the other bands, so no split-off energy is given.", "Spins at the valence edge: the band's two branches lie within 1 meV of each other. Near the zone-boundary point k = (0.5, 0.5, 0) they have no splitting that is linear in k, or one with a coefficient under 0.05 eV Å. The fit gives about 0.007, which is too small to be resolved here.", "Spins at the conduction edge: the band's two branches lie within 1 meV of each other. Near Γ they have no splitting that is linear in k, or one with a coefficient under 0.05 eV Å."]}, "run_times": {"this_property": ["r²SCAN+SOC single point with band energies (26 atoms, 42 k-points, with a search for the band edges over many further k-points): 2.3 min on 16 vCPUs (AMD EPYC)."]}}